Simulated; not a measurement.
{"formula": "SrIrO3", "space_group": "C2/c", "property": "relaxed structure and formation energy", "method": {"name": "r²SCAN", "program": "our DFT code", "known_error": "On oxides and halides in our tests, it missed measured formation enthalpies by 0.07 eV per atom and volumes by 1% on average."}, "notes": ["The values with spin–orbit coupling rest on a further run, with no atom moved and the spins started along c. All the others leave it out. In our tests on six compounds, our DFT code and VASP differed by 0.01 eV per atom on average in the coupling's effect on the formation energy.", "The hull is built from a list of measured and predicted phases of these elements, in the same method. Most of those were relaxed by a learned potential and then loosely by DFT, which in a few left the potential's cell as it was.", "In our tests the cohesive energies of 22 transition metals missed by 0.4 eV per atom on average, and a compound carries its elements' errors in proportion.", "The states at the Fermi level are averaged over about 0.1 eV.", "A label such as Sr1 counts that element's sites, in the structure's order.", "The formation energy is relative to fcc Sr (ferromagnetic in r²SCAN, unlike the real metal; the moments lower it by about 8 meV per atom), fcc Ir and O₂ molecules.", "A real form can lie above another if it is made at high pressure or temperature. DFT can also misrank two forms, as r²SCAN puts rutile above anatase, and hcp Co above bcc.", "Without a U, r²SCAN can turn an insulating oxide or halide with moments into a metal.", "r²SCAN can give a metal moments that are too large, or that the real one lacks, and can choose the wrong order."], "caution": "Some of these results are doubtful; see the notes after them.", "structure": {"cell": {"a": 5.611, "b": 9.57, "c": 14.217, "beta": 93.39}, "sites": [["Sr", "4e", 0, 0.0076, 0.25], ["Sr", "8f", 0.0155, 0.3338, 0.6004], ["Ir", "4a", 0, 0, 0], ["Ir", "8f", 0.0209, 0.3359, 0.1538], ["O", "4e", 0, 0.4952, 0.25], ["O", "8f", 0.077, 0.1489, 0.0941], ["O", "8f", 0.1738, 0.0941, 0.9], ["O", "8f", 0.1971, 0.4031, 0.455], ["O", "8f", 0.2311, 0.2643, 0.2645]], "relaxed_in": "r²SCAN", "before_relaxation": {"source": "a calculated one from the Materials Project", "space_group": "C2/c", "cell": {"a": 5.586, "b": 9.62, "c": 14.321, "beta": 92.93}, "sites": [["Sr", "4e", 0, 0.0052, 0.25], ["Sr", "8f", 0.0142, 0.3349, 0.6025], ["Ir", "4a", 0, 0, 0], ["Ir", "8f", 0.0209, 0.3343, 0.1528], ["O", "4e", 0, 0.4933, 0.25], ["O", "8f", 0.0721, 0.1454, 0.0977], ["O", "8f", 0.1741, 0.0953, 0.8994], ["O", "8f", 0.1949, 0.4022, 0.4573], ["O", "8f", 0.2317, 0.2638, 0.2644]]}}, "values": {"formation_energy_eV_per_atom": -1.81, "energy_above_hull_meV_per_atom": 36, "cohesive_energy_eV_per_atom": 5.3, "band_gap_eV": 0.0, "states_at_fermi_level_per_eV_per_atom": 0.4, "unenhanced_sommerfeld_coefficient_mJ_per_K2_per_mol_of_atoms": 0.95, "density_g_per_cm3": 8.57, "volume_Å3_per_atom": 12.7, "magnetic_order": "ferromagnetic", "kind_of_order_is_decided_in_this_method": false, "net_moment_μB_per_formula_unit": 1.0, "formation_energy_with_spin_orbit_eV_per_atom": -1.841, "band_gap_with_spin_orbit_eV": 0.0, "states_at_fermi_level_with_spin_orbit_per_eV_per_atom": 0.42, "dimensions_of_bonding": 3, "is_polar": false, "nearest_neighbours_Å": {"Ir–O": 1.98, "Sr–O": 2.45}, "neighbours": {"Sr1": "10 O at 2.49 to 2.81 Å", "Sr2": "9 O at 2.45 to 3.05 Å [1 more O at 3.16 Å]", "Ir1": "6 O (2 at 1.98, 2 at 1.99 and 2 at 2.01 Å) [IrO₆ octahedron, angles 87 to 93°]", "Ir2": "6 O at 2.00 to 2.06 Å [IrO₆ octahedron, angles 78 to 103°]", "O1 and O5": "2 Ir at 2.00 to 2.06 Å (84 to 86° apart) and 4 Sr at 2.50 to 3.05 Å", "O2": "2 Ir at 1.98 and 2.01 Å (153° apart) and 2 Sr at 2.46 and 2.65 Å", "O3": "2 Ir at 1.99 and 2.03 Å (152° apart) and 3 Sr (1 at 2.49, 1 at 2.53 and 1 at 3.04 Å)", "O4": "2 Ir at 2.01 and 2.02 Å (149° apart) and 3 Sr (1 at 2.45, 1 at 2.88 and 1 at 2.92 Å)"}, "shortest_distances_of_other_pairs_Å": {"Ir–Ir": 2.76, "Sr–Ir": 3.25, "Sr–Sr": 3.68}, "lowest_mixture_of_other_formulas": [{"formula": "Sr5Ir3O12", "space_group": "P-62m", "share_of_atoms": 0.8, "formation_energy_eV_per_atom": -2.079, "structure_is_by_analogy": true}, {"formula": "IrO2", "space_group": "P4_2/mnm", "share_of_atoms": 0.18, "formation_energy_eV_per_atom": -0.949, "structure_is_from": "the Materials Project"}, {"formula": "Ir", "share_of_atoms": 0.02}], "energy_above_that_mixture_meV_per_atom": 24}, "measured": ["Measurements find no magnetic order, down to 1.7 K, by magnetic susceptibility and heat capacity, on a single crystal (Cao et al., arXiv:0706.4319, 2007).", "The measured Sommerfeld coefficient is about 7 mJ/K² per mole of formula units, from the heat capacity, on a polycrystal (Takayama et al., arXiv:1810.00815, 2018).", "Measured: Sommerfeld coefficient 1.4 mJ/(K² mol of atoms) (roughly, from the heat capacity, on a polycrystal).", "Measured on SrIrO3 (Pnma): band gap 0 eV (a metal, no gap)."], "notes_on_the_results": {"notes": ["DFT reaches this structure both by itself and after a learned potential has taken the relaxation's first steps. No distortion of lower symmetry was looked for, except any that an order of spins or orbitals brings, so the crystal may be unstable against one.", "The crystal lies 36 meV per atom above another structure of this formula, one built by analogy with a form of CaIrO₃, in space group Cmcm. That structure has a formation energy of −1.845 eV per atom and 12.3 Å³ per atom, and is listed with 10 atoms in its primitive cell. On its own mesh of k-points, that structure's gap is zero in r²SCAN (a full calculation may find another magnetic order, and a gap that differs by about 1 eV).", "The relaxed crystal is itself among the listed phases, one from the Materials Project, and the Materials Project or the COD lists a sample in its space group.", "The magnetic order is undecided, since the lowest states are too close to rank with confidence.", "The moments vanish in a run with spin–orbit coupling, so the magnetic order that is given may exist only without it."]}, "run_times": {"relaxation_and_ground_state": ["Our DFT code, r²SCAN single point, 22 runs: from 7 s (30 atoms, 72 k-points, light settings) to 8.8 min (60 atoms, 120 k-points, spin-polarised) on 16 vCPUs, summing to 58 min.", "Our DFT code, r²SCAN relaxation, 8 runs: from 80 s (30 atoms, 96 k-points, 9 steps) to 23 min (60 atoms, 48 k-points, spin-polarised, 9 steps) on 16 vCPUs, summing to 98 min.", "Our DFT code, r²SCAN single point with band energies, 2 runs (30 atoms, 240 k-points, spin-polarised): 98 s (bands at 15 k-points) and 2.1 min (bands at 164 k-points) on 16 vCPUs (AMD EPYC).", "Our DFT code, r²SCAN single point with density of states (30 atoms, 50 k-points, 400-point k-mesh for the density of states, spin-polarised): 65 s on 16 vCPUs (AMD EPYC).", "Our DFT code, r²SCAN+SOC single point with density of states (30 atoms, 50 k-points, 400-point k-mesh for the density of states): 14 min on 16 vCPUs (AMD EPYC).", "Together these used 47 vCPU-hours."]}}